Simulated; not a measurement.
{"formula": "NaAgSe", "space_group": "Pnma", "property": "electric field gradients and quadrupole couplings", "method": {"name": "r²SCAN", "program": "dft", "known_error": "In our tests on 74 crystals, 83 quadrupole couplings of various elements lay typically 10% from the measured ones, and within 25% four times in five, though small ones can be far off."}, "notes": ["The gradients are for atoms at rest. Vzz is the tensor's principal value of largest size. A coupling is the size of eQVzz/h, for the isotope's tabulated quadrupole moment Q (Stone, IAEA, INDC(NDS)-0833, 2021).", "The remaining notes are on the crystal's structure and ground state.", "r²SCAN puts Cu's and Ag's filled d levels too high, so such a compound's gap is typically 0.6 to 1.1 eV too narrow, and can close."], "values": {"sites": {"Na": {"Vzz_1e21_V_per_m2": -0.072, "asymmetry": 0.34, "Vzz_axis": "along b", "isotope": "23Na", "quadrupole_coupling_size_MHz": 0.181, "highest_NQR_line_MHz": 0.092}, "Ag": {"Vzz_1e21_V_per_m2": -2.05, "asymmetry": 0.49}, "Se": {"Vzz_1e21_V_per_m2": 13.3, "asymmetry": 0.68}}}, "structure": {"cell": {"a": 7.326, "b": 4.272, "c": 8.177}, "sites": [["Na", "4c", 0.0356, 0.25, 0.175], ["Ag", "4c", 0.1273, 0.25, 0.5559], ["Se", "4c", 0.2526, 0.25, 0.8722]], "relaxed_in": "r²SCAN", "starting_structure": "a calculated one from the Open Quantum Materials Database"}, "ground_state": {"method": "r²SCAN", "program": "dft", "energy_above_hull_meV_per_atom": 0, "magnetic_order": "none"}, "run_times": {"this_property": ["r²SCAN single point with electric field gradients (12 atoms, 160 k-points): 23 s on 4 vCPUs (Intel Xeon)."]}}